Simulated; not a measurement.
{"material": "amorphous Zr₆₆.₇Ni₃₃.₃", "nominal_atomic_percent": {"Ni": 33.3, "Zr": 66.7}, "how_its_cells_were_made": "The learned potential PET-MAD-S 1.6 cooled 6 melts of about 99 atoms (starting temperature 1700 to 2000 K) at 14 to 16 K/ps, with its pressure corrected to DFT's, to 45% of their starting temperature, and then to 300 K in a few ps. VASP, in r²SCAN at one k-point, without spin, then relaxed each glass's atoms and volume at 0 K. So fast a quench leaves more disorder than a real glass has, and the composition may really crystallise or unmix.", "cell": "Number 5 of 6. One cell's values scatter about the glass's.", "atoms_in_the_cell": {"Ni": 33, "Zr": 66}, "structure": {"method": "A learned potential's quench, relaxed in r²SCAN by VASP.", "cubic_cell_side_angstrom": 12.294, "positions_angstrom": {"Ni": [[3.85, 1.92, 2.87], [1.18, 7.51, 11.42], [2.31, 10.63, 1.48], [7.13, 3.81, 1.8], [9.55, 1.73, 9.38], [0.59, 11.32, 5.82], [4.89, 3.06, 7.97], [4.55, 9.71, 5.12], [8.0, 9.33, 7.72], [11.17, 3.12, 4.82], [1.58, 2.18, 1.53], [8.15, 2.66, 11.57], [8.04, 12.03, 3.79], [2.77, 6.25, 8.37], [8.96, 9.88, 10.09], [8.16, 6.65, 11.99], [4.27, 9.31, 2.6], [1.72, 0.82, 7.66], [7.88, 5.34, 8.13], [5.62, 12.2, 11.07], [6.92, 11.63, 1.44], [11.58, 10.51, 3.79], [3.5, 10.86, 10.25], [4.18, 10.08, 7.76], [7.35, 8.67, 5.36], [5.74, 7.56, 10.96], [11.49, 4.61, 11.63], [6.11, 1.31, 6.89], [9.71, 8.59, 4.05], [10.47, 9.99, 12.2], [0.77, 8.04, 8.67], [3.33, 5.85, 2.43], [10.61, 6.38, 8.44]], "Zr": [[4.53, 2.72, 10.75], [3.85, 3.71, 1.12], [4.48, 11.8, 3.01], [11.02, 5.76, 3.9], [10.78, 7.59, 11.37], [9.19, 7.13, 6.4], [3.4, 5.64, 11.34], [0.54, 5.74, 1.15], [8.0, 7.39, 9.55], [1.45, 7.07, 3.99], [9.26, 7.65, 1.88], [4.42, 0.39, 8.74], [6.1, 9.96, 9.51], [6.33, 11.12, 6.18], [1.42, 3.25, 11.51], [5.32, 4.36, 3.5], [11.63, 3.01, 2.25], [8.16, 0.01, 11.43], [11.3, 0.23, 7.39], [2.71, 7.96, 1.15], [3.22, 11.8, 6.0], [8.35, 11.83, 8.43], [3.9, 2.4, 5.6], [0.6, 5.73, 9.71], [9.48, 4.74, 1.03], [1.18, 10.0, 11.42], [6.07, 1.66, 0.88], [12.05, 8.84, 1.89], [11.93, 8.7, 5.7], [1.59, 0.77, 3.71], [11.92, 2.87, 8.97], [12.28, 12.16, 1.12], [0.85, 2.58, 6.16], [9.5, 4.66, 10.09], [5.81, 7.78, 7.09], [10.7, 9.09, 8.45], [3.41, 8.26, 9.82], [3.55, 5.33, 6.14], [9.39, 10.52, 5.67], [7.56, 6.41, 3.96], [8.94, 1.54, 1.82], [6.38, 1.52, 4.14], [1.36, 0.64, 10.21], [8.72, 3.67, 3.97], [10.76, 2.12, 11.7], [6.52, 4.69, 11.66], [10.86, 0.59, 4.16], [5.23, 5.48, 8.96], [6.85, 9.54, 3.05], [5.84, 6.93, 1.28], [9.92, 4.03, 6.94], [4.66, 7.37, 4.15], [7.21, 2.58, 9.02], [2.54, 3.44, 8.59], [1.39, 10.53, 8.32], [4.84, 10.08, 0.15], [2.64, 8.29, 6.6], [7.76, 9.25, 12.17], [2.01, 9.96, 3.87], [11.04, 11.62, 10.33], [3.2, 0.47, 0.32], [8.57, 1.36, 6.13], [6.6, 4.24, 6.22], [9.5, 10.79, 2.08], [1.89, 4.04, 3.7], [0.39, 5.74, 6.64]]}}, "density": {"method": "The volume that VASP's r²SCAN gave after the learned potential's quench.", "known_error": "Against 31 measured amorphous metals it was 3% high on average, and its root-mean-square error in a change was 9%.", "g_per_cm3": 7.11}, "resistivity": {"method": "Calculated by the Kubo–Greenwood formula, in r²SCAN without spin, by our plane-wave PAW DFT code, at 500 eV on a shifted 3×3×3 mesh. The formula's delta function is broadened to a half-width of 0.1 eV at 1/e of its height. The conductivity is averaged over the axes. The structure is VASP's relaxed one, with no thermal motion, so the temperature enters only by the Fermi function. Spin–orbit coupling, localisation beyond the cell, and a real sample's impurities, voids and surfaces are left out.", "known_error": "It narrowly missed our bar on 93 measured amorphous metals with under 40% of Mn, Fe and Co. It was about 10% low on average, and the root-mean-square error of the logarithm was 26% (32% among films), against 53% for one constant. By a split made afterwards, the 71 that are based on transition metals give 21% against 28%, with 83% of clearly different pairs in the right order, where our bar is 85%. All ten that measure over 300 µΩ cm came out at 0.4 to 0.7 of that. Only one of the 93 held nitrogen, and none was a boride or phosphide of an early transition metal.", "cautions": ["Some of these results are doubtful; see the notes after them."], "at_300_k_microohm_cm": 166.0, "at_other_broadenings_microohm_cm": {"0.05 eV": 175.0, "0.2 eV": 160.0, "0.4 eV": 156.0}, "notes_on_the_results": {"cautions": ["In this cell, the program found no broadening at which the conductivity is level at 300 K.", "Among the checked alloys that were calculated at 100 to 200 µΩ cm, one constant did as well as this method (22%), so a small difference from another such alloy may not be real."]}}, "density_of_states": {"method": "Our sums over the same levels, in r²SCAN without spin, by our plane-wave PAW DFT code, each broadened by exp(−x²/s²) with s = 0.15 eV, and counting both spins.", "known_error": "It wasn't checked against measurements. A measured Sommerfeld coefficient is larger than the bare one, by the electrons' coupling to vibrations and spins.", "at_the_fermi_level_per_ev_and_atom": 0.97}, "run_times": ["r²SCAN ground state and Kubo–Greenwood sums in our DFT code (99 atoms): 389 s on 16 vCPUs (AMD EPYC)."]}